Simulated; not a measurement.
{"formula": "Cu12ZnGa3", "space_group": "P4/mmm", "property": "relaxed structure and formation energy", "method": {"name": "r²SCAN", "program": "dft", "known_error": "On alloys and other crystals with few anions or none in our tests, it missed measured formation enthalpies by 0.05 eV per atom and volumes by 1.5% on average. Its competing phases and elements may have used any of our builds. Put on one zero, their energies agreed within 0.13 meV per atom in nine of ten, but about one magnetic run in fifty ended in another state."}, "notes": ["A learned potential took the relaxation's first steps, and DFT finished it. No distortion of lower symmetry was looked for, except any that an order of spins or orbitals brings, so the crystal may be unstable against one.", "The hull is built from a list of measured and predicted phases of these elements, in the same method. Most of those were relaxed by a learned potential and then loosely by DFT, which in a few left the potential's cell as it was.", "In our tests the cohesive energies of 22 transition metals missed by 0.4 eV per atom on average, and a compound carries its elements' errors in proportion.", "The states at the Fermi level are averaged over about 0.1 eV.", "A label such as Cu1 counts that element's sites, in the structure's order.", "The formation energy is relative to fcc Cu, hcp Zn and α-Ga.", "Our list of phases has no other structure of this formula, so none was compared."], "values": {"formation_energy_eV_per_atom": -0.091, "energy_above_hull_meV_per_atom": 7, "cohesive_energy_eV_per_atom": 3.64, "band_gap_eV": 0.0, "states_at_fermi_level_per_eV_per_atom": 0.31, "unenhanced_sommerfeld_coefficient_mJ_per_K2_per_mol_of_atoms": 0.72, "density_g_per_cm3": 8.91, "volume_Å3_per_atom": 12.08, "magnetic_order": "none", "dimensions_of_bonding": 3, "is_polar": false, "nearest_neighbours_Å": {"Cu–Cu": 2.56, "Cu–Zn": 2.56, "Cu–Ga": 2.57}, "neighbours": {"Cu1": "8 Cu at 2.56 Å and 4 Zn at 2.58 Å [cuboctahedron]", "Cu2, Cu3 and Cu5": "8 Cu at 2.57 to 2.58 Å and 4 Ga at 2.58 Å [cuboctahedron]", "Cu4": "8 Cu (2 at 2.56, 2 at 2.57 and 4 at 2.58 Å), 2 Zn at 2.56 Å and 2 Ga at 2.57 Å [cuboctahedron]", "Zn": "12 Cu (8 at 2.56 and 4 at 2.58 Å) [cuboctahedron]", "Ga1 and Ga2": "12 Cu at 2.57 to 2.58 Å [cuboctahedron]"}, "shortest_distances_of_other_pairs_Å": {"Zn–Ga": 3.6, "Ga–Ga": 3.64, "Zn–Zn": 3.65}, "lowest_mixture_of_other_formulas": [{"formula": "Cu3Ga", "space_group": "P6_3/mmc", "share_of_atoms": 0.5, "formation_energy_eV_per_atom": -0.105, "structure_is_from": "the Materials Project"}, {"formula": "Cu6ZnGa", "space_group": "P-6m2", "share_of_atoms": 0.5, "formation_energy_eV_per_atom": -0.092, "structure_is_from": "OQMD"}], "energy_above_that_mixture_meV_per_atom": 7}, "structure": {"cell": {"a": 3.655, "c": 14.475}, "sites": [["Cu", "1a", 0, 0, 0], ["Cu", "1b", 0, 0, 0.5], ["Cu", "2g", 0, 0, 0.2494], ["Cu", "4i", 0, 0.5, 0.1242], ["Cu", "4i", 0, 0.5, 0.3746], ["Zn", "1c", 0.5, 0.5, 0], ["Ga", "1d", 0.5, 0.5, 0.5], ["Ga", "2h", 0.5, 0.5, 0.2488]], "relaxed_in": "r²SCAN", "before_relaxation": {"source": "a calculated one from the Alexandria database", "space_group": "P4/mmm", "cell": {"a": 3.676, "c": 14.911}, "sites": [["Cu", "1a", 0, 0, 0], ["Cu", "1b", 0, 0, 0.5], ["Cu", "2g", 0, 0, 0.2499], ["Cu", "4i", 0, 0.5, 0.1243], ["Cu", "4i", 0, 0.5, 0.3745], ["Zn", "1c", 0.5, 0.5, 0], ["Ga", "1d", 0.5, 0.5, 0.5], ["Ga", "2h", 0.5, 0.5, 0.2486]]}}, "notes_on_the_results": {"notes": ["The relaxed crystal is itself among the listed phases, one from Alexandria.", "No lower state came from starting with parallel spins."]}, "run_times": {"relaxation_and_ground_state": ["The learned potential PET-MAD, first guess at the structure, which DFT may not use (16 atoms): 9 s on 4 vCPUs (AMD EPYC).", "r²SCAN single point, 4 runs (16 atoms): from 15 s (196 k-points, light settings) to 25 s (196 k-points, spin-polarised, light settings) on 4 vCPUs (Intel Xeon), summing to 75 s.", "r²SCAN single point (16 atoms, 1,176 k-points): 13 s on 16 vCPUs (AMD EPYC).", "r²SCAN relaxation, 2 runs (16 atoms): 24 s (196 k-points, 9 steps) and 48 s (1,176 k-points, 5 steps) on 16 vCPUs (Intel Xeon).", "r²SCAN single point with band energies (16 atoms, 256 k-points, bands at 130 k-points): 12 s on 16 vCPUs (AMD EPYC).", "Together these used 31 vCPU-minutes."]}}